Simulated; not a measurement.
{"material": "rock-salt MgO, as a (001) film clamped to the lattice of VN", "wanted": "its permittivity, soft modes and gap, as a capacitor's dielectric", "series": ["rock-salt MgO, as a (001) film clamped to the lattice of an electrode: the electrode changes", "rock-salt MgO, as a (hkl) film clamped to the lattice of VN: the film's plane changes"], "method": "Plane-wave PAW DFT in VASP 6.6.1 (a patched build, r10), at 0 K and without spin, in a neutral periodic cell, Mg₈O₈. It has a cutoff of 600 eV, mostly the GW potentials, a correction for Pulay stress, and 32 k-points, moved a quarter of a step off Γ. The learned potential PET-MAD searched for distortions from 33 shaken starts, and PBEsol relaxed its lowest minimum. Each functional relaxed the atoms and the lattice itself, and went on downhill wherever a vibration at Γ was unstable, alone or with a strain, whose stiffness was taken from the learned potential. So only distortions with this cell's period were tried. The film is a bulk cell with no surfaces, which can stretch and shear out of its plane. Its strain is counted from the stress-free cell's lattice in the same functional, made cubic at its own volume, and is positive in tension. The electrode gives only its lattice, which is relaxed in that functional without spin. The misfit is between the two crystals' lattices, each averaged to its ideal phase's symmetry. Force constants are by central differences: along all 45 directions in PBEsol, and along the soft and polar ones (3 in r²SCAN+rVV10 and 3 in the LDA) in the others, with PBEsol's between the rest. Optical permittivities and Born charges are by perturbation theory, which VASP doesn't have for meta-GGAs. So each permittivity that is labelled r²SCAN+rVV10 has that functional's structure and forces, but PBEsol's optical part and Born charges on that structure. For fields of 1 MV/cm, the atoms are relaxed at fixed strain under the field's forces on their zero-field Born charges, with the symmetry that the field leaves. Gaps are on a finer mesh through Γ. A hybrid's is for the r²SCAN+rVV10 structure, as PBEsol's gap there plus the hybrid's change from it on a coarse mesh. The dielectric-dependent hybrid is PBE0 with its share of exact exchange set to 1 over PBEsol's mean optical permittivity there.", "definitions": "Permittivities are relative and at fixed strain, for one domain with classical ions at 0 K, and have no part from moving walls, hopping defects or carriers. a, b and c are the conventional axes of the ideal rock-salt structure, as this cell deforms them. Where it shears them, values along a, b and c are along the three perpendicular directions that lie nearest to them. A mean is a third of the trace. A numerical range is for every force constant being 0.1 eV/Å² stiffer or softer, and a permittivity is given as over a value where a direction that carries a dipole is too flat to resolve. The permittivity between two fields is the change in electric displacement over the change in field, each applied to the relaxed cell. An axis's soft mode is the lowest transverse vibration that gives at least a tenth of the ions' permittivity along it, or else the one that gives most. Where several give about a tenth, a slight change in the forces can change which that is. Even with no strain, a film's plane can split equal vibrations, and so their share. A negative frequency is an imaginary one. A polar distortion is one that allows a polarisation which the ions on their ideal sites wouldn't, and may be only a dopant's off-centring. Shifts are from the nearest ideal sites, less the anions' mean shift. Their polarisation has no part from the electrons, and includes that of the atoms that move around a dopant or vacancy, which isn't ferroelectricity. Space groups hold within 0.012 Å, and coordinations are Hoppe's effective ones. A cell's framework is the bonds of the cations on Mg's sites, up to 1.3 times each one's mean length. The cell counts as its phase while it keeps most of the ideal framework's bonds, gains few others, and keeps roughly its shape, so it may be tilted, distorted, or rebuilt around a dopant.", "known_errors": ["Against measurements, where the first method is judged by marks that were set beforehand. In these checks alone, a cell with any polar distortion counts as having a 1/ε of 0, since none of the measured crystals is ferroelectric.", "1/ε of rock-salt oxides at room temperature, in r²SCAN+rVV10, PBEsol and the LDA: 4 values are off by a mean 20%, 32% and 29%, or with signs −18%, −32% and −27% (mark 20%). That passes.", "1/ε between undoped oxides or their axes, in r²SCAN+rVV10, PBEsol and the LDA: 20 changes are off by 23%, 24% and 26% of their mean size (mark 50%); the sign is right in 20, 20 and 20 of 20 (mark 80%). That passes. Scored again afterwards, with each polar cell's own permittivity: 20 changes are off by 24%, 26% and 26% of their mean size; the sign is right in 20, 19 and 20 of 20.", "Anatase's soft mode under strain, with no measurement on strained rutile, in r²SCAN+rVV10, PBEsol and the LDA: 3 changes are off by 113%, 121% and 62% of their mean size (mark 50%); the sign is right in 3, 3 and 3 of 3 (mark 100%). That misses.", "The permittivity in a field has no check against measurements for such oxides.", "Undoped oxides' soft modes at room temperature, in r²SCAN+rVV10, PBEsol and the LDA: 11 values are off by a mean 17%, 27% and 15%, or with signs −14%, −27% and −9% (mark 15%). That misses.", "Lattice constants from rutile to RuO₂, IrO₂ and SnO₂, in r²SCAN+rVV10, PBEsol and the LDA: 6 changes are off by 10%, 17% and 16% of their mean size (mark 20%); the sign is right in 6, 6 and 6 of 6 (mark 100%). That passes.", "Undoped oxides' lattice constants at room temperature, in r²SCAN+rVV10, PBEsol and the LDA: 12 values are off by a mean 0.2%, 0.3% and 1.2%, or with signs −0.2%, −0.3% and −1.2% (mark 0.5%). That passes.", "Undoped oxides' optical permittivity, which for the first method is PBEsol's on its structure, in r²SCAN+rVV10, PBEsol and the LDA: 7 values are off by a mean 15%, 16% and 15%, or with signs 15%, 16% and 15% (mark 10%). That misses.", "Undoped oxides' gaps, mostly optical ones, in HSE06, the dielectric-dependent hybrid, r²SCAN+rVV10, PBEsol and the LDA: 18 values are off by a mean 8%, 6%, 29%, 42% and 40%, or with signs −2.6%, 3.0%, −29%, −42% and −40% (mark 10%); 11 changes are off by 38%, 20%, 38%, 48% and 43% of their mean size (mark 50%); the sign is right in 10, 11, 10, 9 and 10 of 11 (mark 80%). That passes.", "Measured films of about Mg₁₃Be₃O₁₆ have a permittivity of 18 (Lee and others), nearly twice MgO's, which this method misses: r²SCAN+rVV10 gives about 9.6, against MgO's 9.5.", "A finer k-mesh moved a soft mode's force constant by up to 0.1 eV/Å² in rutile, anatase and SrTiO₃, which is about 3% of a permittivity of 100, and 30% of one of 1,000. Equivalent axes can differ by as much. Four cases were repeated whole on finer meshes, which moved their gaps by under 1%.", "In the first 63 repeats in Quantum ESPRESSO, with other potentials, PBEsol's 1/ε differed by a median 3%. Soft crystals differed more: KTaO₃'s permittivity was about 330 here and 2,500 there, and BaO's 109 and 75.", "The learned potential slightly favours polar forms. Of the first 135 cells that were searched again from another seed, two ended lower, by 1 and 4 meV per formula unit. "], "static_permittivity_normal_to_the_film": {"r²SCAN+rVV10": 12.0, "PBEsol": 15.5, "LDA": 13.0}, "static_permittivity_along_a_b_c": {"r²SCAN+rVV10": [7.66, 7.66, 12.0], "PBEsol": [7.4, 7.4, 15.5], "LDA": [7.23, 7.23, 13.0]}, "mean_static_permittivity": {"r²SCAN+rVV10": 9.1, "PBEsol": 10.1, "LDA": 9.17}, "optical_permittivity_along_a_b_c": {"PBEsol on the r²SCAN+rVV10 structure": [3.09, 3.09, 3.18], "PBEsol": [3.08, 3.08, 3.21], "LDA": [3.03, 3.03, 3.14]}, "normal to the film": {"static_permittivity's_numerical_range": {"r²SCAN+rVV10": [11.9, 12.1], "PBEsol": [15.3, 15.6], "LDA": [12.9, 13.2]}, "permittivity_between_fields_of_±1_MV_per_cm": {"r²SCAN+rVV10": 12.0, "PBEsol": 15.4, "LDA": 13.1}, "polarisation_gained_in_each_field_uC_per_cm2": {"r²SCAN+rVV10": [0.97, 0.97], "PBEsol": [1.28, 1.28], "LDA": [1.07, 1.07]}, "energy_stored_in_each_field_J_per_cm3": {"r²SCAN+rVV10": [0.49, 0.49], "PBEsol": [0.64, 0.64], "LDA": [0.54, 0.54]}}, "soft_mode_along_a_b_c_per_cm": {"r²SCAN+rVV10": [485, 485, 356], "PBEsol": [497, 497, 303], "LDA": [509, 509, 339]}, "its_share_of_the_ions'_permittivity": {"r²SCAN+rVV10": [1.0, 1.0, 1.0], "PBEsol": [1.0, 1.0, 1.0], "LDA": [1.0, 1.0, 1.0]}, "the_cell's_lowest_and_highest_optical_vibration_per_cm": {"PBEsol": [267, 609]}, "gap_eV": {"r²SCAN+rVV10": 6.02, "PBEsol": 5.0, "LDA": 5.39, "HSE06": 6.93, "dielectric-dependent hybrid": 8.42}, "dielectric-dependent_hybrid's_share_of_exact_exchange": 0.321, "space_group": {"r²SCAN+rVV10": "I4/mmm", "PBEsol": "I4/mmm", "LDA": "I4/mmm"}, "a_b_c_A": {"r²SCAN+rVV10": [4.095, 4.095, 4.244], "PBEsol": [4.074, 4.074, 4.303], "LDA": [4.045, 4.045, 4.235]}, "angles_deg": {"r²SCAN+rVV10": [90.0, 90.0, 90.0], "PBEsol": [90.0, 90.0, 90.0], "LDA": [90.0, 90.0, 90.0]}, "volume_per_formula_unit_A3": {"r²SCAN+rVV10": 17.79, "PBEsol": 17.85, "LDA": 17.32}, "mean_polar_shift_of_Mg_along_a_b_c_A": {"r²SCAN+rVV10": [0.0, 0.0, 0.0], "PBEsol": [0.0, 0.0, 0.0], "LDA": [0.0, 0.0, 0.0]}, "as_a_film": {"normal_along_a_b_c": [0.0, 0.0, 1.0], "electrode's_a_A": {"r²SCAN+rVV10": [4.095], "PBEsol": [4.074], "LDA": [4.045]}, "strain_of_a_that_sets_the_plane_percent": {"r²SCAN+rVV10": [-2.19], "PBEsol": [-3.24], "LDA": [-2.81]}, "mean_stress_in_the_plane_GPa": {"r²SCAN+rVV10": -9.3, "PBEsol": -13.3, "LDA": -12.6}, "energy_over_the_stress-free_cell_meV_per_formula_unit": {"r²SCAN+rVV10": 22.4, "PBEsol": 46.7, "LDA": 37.2}}, "what_explains_them_in_r²SCAN+rVV10": {"by_element": {"Mg": {"mean_bond_A": 2.069, "shortest_bond_A": 2.048, "coordination": 5.9, "largest_shift_A": 0.0, "mean_PBEsol_born_charge_along_a_b_c_e": [1.94, 1.94, 1.97]}, "O": {"largest_shift_A": 0.0, "mean_PBEsol_born_charge_along_a_b_c_e": [-1.94, -1.94, -1.97]}}, "framework's_bonds": {"ideal": 48, "lost": 0, "new": 0}, "valence_edge": {"over_the_mean_potential_at_the_oxygen_cores_eV": 121.35, "elements'_shares": {"O": 0.99}}, "conduction_edge": {"over_the_mean_potential_at_the_oxygen_cores_eV": 127.37, "elements'_shares": {"O": 0.51, "Mg": 0.49}}}, "changes": {"from": "rock-salt MgO, as a (001) film at 0% biaxial strain", "1000 over the static permittivity normal to the film": {"r²SCAN+rVV10": -22.3, "PBEsol": -34.3, "LDA": -29.5, "methods_agree_on_the_sign": "yes"}, "1000 over the mean static permittivity": {"r²SCAN+rVV10": 4.1, "PBEsol": 0.2, "LDA": 2.9, "methods_agree_on_the_sign": "too close to tell"}, "the permittivity between fields of ±1 MV/cm normal to the film": {"r²SCAN+rVV10": 2.59, "PBEsol": 5.3, "LDA": 3.67, "methods_agree_on_the_sign": "yes"}, "the gap, in eV": {"r²SCAN+rVV10": 0.27, "PBEsol": 0.35, "LDA": 0.34, "HSE06": 0.27, "dielectric-dependent hybrid": 0.31, "methods_agree_on_the_sign": "yes"}}, "r²SCAN+rVV10_structure": {"cell_A": [[4.095, 0.0, 4.244], [0.0, 4.095, 4.244], [0.0, -4.095, 4.244]], "fractional_positions": {"Mg": "0.0000 0.0000 0.5000; 0.0000 0.0000 0.0000; 0.0000 0.5000 0.0000; 0.5000 0.0000 0.0000; 0.5000 0.0000 0.5000; 0.0000 0.5000 0.5000; 0.5000 0.5000 0.0000; 0.5000 0.5000 0.5000", "O": "0.0000 0.2500 0.2500; 0.5000 0.2500 0.7500; 0.0000 0.2500 0.7500; 0.5000 0.7500 0.2500; 0.0000 0.7500 0.7500; 0.5000 0.2500 0.2500; 0.0000 0.7500 0.2500; 0.5000 0.7500 0.7500"}}, "run_times": ["a search with the learned potential PET-MAD, 3 runs (8 to 16 atoms): 22 to 43 s each on 16 vCPUs (AMD EPYC, Intel Xeon).", "PBEsol relaxation in VASP, 7 runs (8 to 16 atoms): 27 to 1,305 s each on 16 vCPUs (AMD EPYC, Intel Xeon).", "PBEsol forces on displaced atoms in VASP, 2 runs (16 atoms): 86 to 163 s each on 16 vCPUs (AMD EPYC).", "r²SCAN+rVV10 relaxation in VASP, 5 runs (8 to 16 atoms): 389 to 1,260 s each on 16 vCPUs (AMD EPYC, Intel Xeon).", "PBEsol permittivity and Born charges by perturbation theory in VASP, 3 runs (16 atoms): 111 to 197 s each on 16 vCPUs (AMD EPYC, Intel Xeon).", "r²SCAN+rVV10 forces on displaced atoms in VASP, 3 runs (16 atoms): 157 to 383 s each on 16 vCPUs (AMD EPYC).", "r²SCAN+rVV10 relaxation under constant forces in VASP (16 atoms): 256 s on 16 vCPUs (AMD EPYC).", "r²SCAN+rVV10 levels on a fine mesh in VASP (16 atoms): 99 s on 16 vCPUs (Intel Xeon).", "PBEsol relaxation under constant forces in VASP (16 atoms): 95 s on 16 vCPUs (AMD EPYC).", "PBEsol levels on a fine mesh in VASP, 3 runs (16 atoms): 30 to 42 s each on 16 vCPUs (AMD EPYC, Intel Xeon).", "LDA relaxation in VASP, 3 runs (8 to 16 atoms): 36 to 1,143 s each on 16 vCPUs (AMD EPYC, Intel Xeon).", "LDA forces on displaced atoms in VASP, 2 runs (16 atoms): 42 to 73 s each on 16 vCPUs (AMD EPYC).", "LDA permittivity and Born charges by perturbation theory in VASP (16 atoms): 124 s on 16 vCPUs (Intel Xeon).", "LDA relaxation under constant forces in VASP (16 atoms): 64 s on 16 vCPUs (AMD EPYC).", "LDA levels on a fine mesh in VASP (16 atoms): 56 s on 16 vCPUs (AMD EPYC).", "HSE06 single point in VASP, 2 runs (16 atoms): 105 to 140 s each on 32 vCPUs (AMD EPYC).", "dielectric-dependent hybrid single point in VASP (16 atoms): 130 s on 32 vCPUs (AMD EPYC)."]}